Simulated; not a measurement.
{"formula": "HgI3", "space_group": "C2", "property": "band gap", "method": {"name": "HSE06, without phonons or spin–orbit coupling, but for the values that name the coupling", "program": "dft", "known_error": "In our tests on 150 semiconductors to which it gave 1 to 4 eV, HSE06 missed the measured gap by 0.3 eV on average, and was up to about 1 eV too narrow in ionic ones."}, "notes": ["HSE06's band edges were sought on its k-mesh, at points where the ground state's bands lie at or near their edges, and where its own levels pointed to a narrower gap. So a place that symmetry doesn't fix is usually taken from those bands, and is only rough.", "The change that spin–orbit coupling makes to the gap is from HSE06 made self-consistent with it.", "In our tests on 16 gaps under 4 eV, HSE06 with the coupling was 0.2 eV narrower than measured on average, and it can be 1 eV narrower in an ionic crystal.", "Coordinates of k are in the reciprocal axes of the conventional cell."], "caution": "The crystal's structure or ground state is in some doubt; see the notes after the results.", "structure": {"cell": {"a": 12.487, "b": 6.898, "c": 8.508, "beta": 118.06}, "sites": [["Hg", "4c", 0.1863, 0, 0.0804], ["I", "2a", 0, 0.7259, 0], ["I", "2b", 0, 0.7549, 0.5], ["I", "4c", 0.1089, 0.2548, 0.788], ["I", "4c", 0.2364, 0.2625, 0.3658]], "relaxed_in": "r²SCAN+rVV10", "starting_structure": "a calculated one from the Open Quantum Materials Database"}, "values": {"band_gap_eV": 2.4, "gap_type": "indirect", "valence_top_at": "zone-boundary point k = (0.5, 0.5, 0)", "conduction_bottom_at": "near k = (0.33, 0, −0.07)", "least_direct_gap_eV": 2.49, "least_direct_gap_at": "near k = (0.33, 0, −0.07)", "band_gap_with_spin_orbit_eV": 2.15, "least_direct_gap_with_spin_orbit_eV": 2.18}, "ground_state": {"method": "r²SCAN+rVV10", "program": "dft", "energy_above_hull_meV_per_atom": 8, "band_gap_eV": 1.77, "band_gap_with_spin_orbit_eV": 1.56, "magnetic_order": "none"}, "notes_on_the_results": {"notes": ["The remaining notes are on the crystal's structure and ground state.", "Learned potentials relaxed some other structures of this formula and put them higher, and DFT didn't calculate them, so one may still be lower."]}, "run_times": {"this_property": ["HSE06 single point with band energies, 2 runs (8 atoms): 14 s (16 k-points, bands at 3 k-points) and 43 s (30 k-points, bands at 8 k-points) on 16 vCPUs.", "HSE06+SOC single point with band energies (8 atoms, 16 k-points, bands at 3 k-points): 2.2 min on 32 vCPUs (Intel Xeon).", "Together these used 86 vCPU-minutes."]}}